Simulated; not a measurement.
{"formula": "RhPd2Pt6", "space_group": "C2/m", "property": "relaxed structure and formation energy", "method": {"name": "r²SCAN", "program": "dft", "known_error": "On alloys and other crystals with few anions or none in our tests, it missed measured formation enthalpies by 0.05 eV per atom and volumes by 1.5% on average. Its competing phases and elements may have used any of our builds. Put on one zero, their energies agreed within 0.13 meV per atom in nine of ten, but about one magnetic run in fifty ended in another state."}, "notes": ["A learned potential took the relaxation's first steps, and DFT finished it. No distortion of lower symmetry was looked for, except any that an order of spins or orbitals brings, so the crystal may be unstable against one.", "The values with spin–orbit coupling rest on a further run, with no atom moved. All the others leave it out.", "The hull is built from a list of measured and predicted phases of these elements, in the same method. Most of those were relaxed by a learned potential and then loosely by DFT, which in a few left the potential's cell as it was.", "In our tests the cohesive energies of 22 transition metals missed by 0.4 eV per atom on average, and a compound carries its elements' errors in proportion.", "The states at the Fermi level are averaged over about 0.1 eV.", "A label such as Pt1 counts that element's sites, in the structure's order.", "The formation energy is relative to fcc Rh, fcc Pd (ferromagnetic in r²SCAN, unlike the real metal; the moments lower that metal by about 10 meV per Pd atom) and fcc Pt.", "Our list of phases has no other structure of this formula, so none was compared."], "values": {"formation_energy_eV_per_atom": 0.016, "energy_above_hull_meV_per_atom": 51, "cohesive_energy_eV_per_atom": 5.29, "band_gap_eV": 0.0, "states_at_fermi_level_per_eV_per_atom": 1.17, "unenhanced_sommerfeld_coefficient_mJ_per_K2_per_mol_of_atoms": 2.76, "density_g_per_cm3": 18.02, "volume_Å3_per_atom": 15.21, "magnetic_order": "none", "formation_energy_with_spin_orbit_eV_per_atom": 0.017, "band_gap_with_spin_orbit_eV": 0.0, "states_at_fermi_level_with_spin_orbit_per_eV_per_atom": 1.15, "dimensions_of_bonding": 3, "is_polar": false, "nearest_neighbours_Å": {"Pt–Pt": 2.68, "Rh–Pt": 2.68, "Pd–Pt": 2.71}, "neighbours": {"Rh": "10 Pt (2 at 2.68, 6 at 2.72 and 2 at 2.74 Å)", "Pd": "7 Pt at 2.71 to 2.75 Å and 3 Pd (1 at 2.72 and 2 at 2.73 Å)", "Pt1": "5 Pt (2 at 2.71, 2 at 2.73 and 1 at 2.75 Å), 4 Pd (1 at 2.71, 2 at 2.74 and 1 at 2.75 Å) and 1 Rh at 2.72 Å", "Pt2": "1 Rh at 2.68 Å, 7 Pt at 2.71 to 2.75 Å and 2 Pd at 2.74 Å", "Pt3": "6 Pt at 2.68 to 2.75 Å, 3 Rh (2 at 2.72 and 1 at 2.74 Å) and 1 Pd at 2.73 Å"}, "lowest_mixture_of_other_formulas": [{"formula": "RhPdPt6", "space_group": "P4/mmm", "share_of_atoms": 0.667, "formation_energy_eV_per_atom": -0.033, "structure_is_from": "Alexandria"}, {"formula": "PdPt", "space_group": "R-3m", "share_of_atoms": 0.278, "formation_energy_eV_per_atom": -0.04, "structure_is_from": "the Materials Project"}, {"formula": "RhPt", "space_group": "I4_1/amd", "share_of_atoms": 0.056, "formation_energy_eV_per_atom": -0.029, "structure_is_from": "Alexandria"}], "energy_above_that_mixture_meV_per_atom": 51}, "structure": {"cell": {"a": 7.199, "b": 4.734, "c": 8.194, "beta": 101.23}, "sites": [["Rh", "2a", 0, 0, 0], ["Pd", "4i", 0.334, 0, 0.556], ["Pt", "4i", 0.0034, 0, 0.6682], ["Pt", "4i", 0.3281, 0, 0.221], ["Pt", "4i", 0.3355, 0, 0.8898]], "relaxed_in": "r²SCAN", "before_relaxation": {"source": "a calculated one from the Alexandria database", "space_group": "C2/m", "cell": {"a": 7.275, "b": 4.765, "c": 8.245, "beta": 100.93}, "sites": [["Rh", "2a", 0, 0, 0], ["Pd", "4i", 0.3341, 0, 0.556], ["Pt", "4i", 0.0029, 0, 0.6682], ["Pt", "4i", 0.3291, 0, 0.2208], ["Pt", "4i", 0.3354, 0, 0.8895]]}}, "notes_on_the_results": {"notes": ["No lower state came from starting with parallel or opposed spins."]}, "run_times": {"relaxation_and_ground_state": ["The learned potential PET-MAD, first guess at the structure, which DFT may not use (9 atoms): 14 s on 4 vCPUs (AMD EPYC).", "r²SCAN single point, 6 runs (9 atoms): from 21 s (72 k-points, spin-polarised) to 29 s (400 k-points, light settings) on 4 vCPUs (Intel Xeon), summing to 2.5 min.", "r²SCAN single point, 18 runs: from 12 s (9 atoms, 324 k-points, spin-polarised, light settings) to 51 s (18 atoms, 192 k-points, spin-polarised, light settings) on 16 vCPUs (Intel Xeon), summing to 7.3 min.", "r²SCAN relaxation, 2 runs (9 atoms, 4 steps): 8 s (300 k-points) and 20 s (675 k-points) on 16 vCPUs.", "r²SCAN single point with band energies (9 atoms, 324 k-points, bands at 458 k-points): 16 s on 16 vCPUs (Intel Xeon).", "r²SCAN single point with density of states (9 atoms, 147 k-points, 1,176-point k-mesh for the density of states): 16 s on 16 vCPUs (Intel Xeon).", "r²SCAN+SOC single point with density of states (9 atoms, 147 k-points, 1,176-point k-mesh for the density of states): 31 s on 16 vCPUs (AMD EPYC).", "Together these used 2.5 vCPU-hours."]}}